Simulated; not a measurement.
{"formula": "In2AsP", "space_group": "I-42d", "property": "point defect", "of": {"defect": "Mg on In's site"}, "method": {"name": "DD-RSH-CAM supercell at one k-point, with the atoms held where r²SCAN+rVV10 left them after a search in PBEsol, and corrected for its size", "program": "VASP 6.6.1, with our DFT code for the band gap and the permittivities, and pydefect 0.10.1 for the correction", "known_error": "Four deep acceptors' levels were 0.4 to 1.2 eV deeper than measured."}, "notes": ["Charges from +1 to −1 were calculated, in a supercell of 48 atoms whose images lie 11.2 Å apart. There, at one mean-value k-point, away from Γ, VASP relaxed eight defect structures with PBEsol, and then, with r²SCAN+rVV10, the best at each charge that the defect held. A relaxation stops, often at its first step in the second functional, once it is predicted to gain under 4 meV more in the first or 8 meV in the second, and that gain is counted. One that runs out of steps may have up to 50 meV left. The size correction (after Kumagai and Oba) uses a static permittivity of 13.9.", "Only the nearest neighbours are listed, so longer bonds may be left out.", "A shallow level's depth isn't the hybrid's own, since the model takes its mass and permittivity from the study in r²SCAN."], "caution": "Some of these results are doubtful; see the notes after them.", "structure": {"cell": {"a": 5.984, "c": 11.958}, "sites": [["In", "8d", 0.2606, 0.25, 0.125], ["As", "4a", 0, 0, 0], ["P", "4b", 0, 0, 0.5]], "relaxed_in": "r²SCAN+rVV10", "starting_structure": "a calculated one from the Alexandria database"}, "values": {"host_band_gap_eV": 0.97, "stable_charges": [0, -1], "transition_levels": [{"charges": "0/-1", "above_valence_band_eV": 0.03, "below_conduction_band_eV": 0.94, "kind": "shallow acceptor"}]}, "ground_state": {"method": "r²SCAN+rVV10", "program": "our DFT code", "energy_above_hull_meV_per_atom": 2, "magnetic_order": "none"}, "notes_on_the_results": {"notes": ["VASP then ran DD-RSH-CAM on two of the defect's structures and on the perfect cell, with the atoms held. Those are the states that were stable in r²SCAN or might become so, and the hybrid hasn't tested any other charge. The valence-band top is the perfect cell's highest level, moved by r²SCAN's step from its k-point to the true top, and the gap of 1.0 eV is DD-RSH-CAM's by our DFT code. DD-RSH-CAM's share of exact exchange falls from 100% at short range to 9% at long range, which is the inverse of the crystal's electronic permittivity, and is half way between at 0.4 Å.", "As the Fermi level rises through the gap, the defect's charge goes from 0 to −1. (0/−1) is shallow: no deeper state of its hole was found, and a hydrogen-like model with a calculated band mass of 0.37 free-electron masses binds it by roughly 0.026 eV. No positive state was found to be stable in the gap.", "Counting from the valence-band top, the study from r²SCAN+rVV10's energies, in HSE06's gap of 0.9 eV, has (0/−1) shallow, about 0.026 eV from the valence-band top by a hydrogen-like model.", "At a charge of −1, it has 2 P at 2.49 Å and 2 As at 2.58 Å, where In had 2 P at 2.55 Å and 2 As at 2.63 Å.", "In DD-RSH-CAM some of the charge is in a band at a charge of 0, so that state is left out.", "These further numbers aren't settled. A state at a charge of 0 isn't counted, since some of the charge is in a band. If it is counted, then by DD-RSH-CAM's own states, at 0 and −1, (0/−1) lies 0.17 eV above the valence-band top. The energy of so spread a hole depends on the cell. At its one k-point, the perfect crystal's highest filled level lies 0.15 eV below the valence-band top, and the hole gains up to 0.16 eV by exchange with itself.", "The remaining notes are on the crystal's structure and ground state.", "At its size, the gap in r²SCAN+rVV10 is typically 20 to 40% too narrow, by our tests, and can be under half the real one."]}, "run_times": {"this_property": ["Our DFT code, r²SCAN DFPT permittivity and Born charges with their ground state (8 atoms, 200 k-points, further k-points of its own for the field's response): 31 s on 16 vCPUs (AMD EPYC).", "Our DFT code, RPA@r²SCAN dielectric matrix at one q-point with its ground state (8 atoms, 4 k-points, 893 empty bands, 150 eV screening cutoff): 21 s on 16 vCPUs (AMD EPYC).", "Our DFT code, DD-RSH-CAM single point (8 atoms, 75 k-points): 63 s on 16 vCPUs (Intel Xeon).", "Our DFT code, r²SCAN single point, 2 runs (8 atoms): 8 s (75 k-points) and 11 s (200 k-points) on 4 vCPUs (AMD EPYC).", "Our DFT code, r²SCAN single point with band energies, 3 runs (8 atoms): from 8 s (147 k-points, bands at 3 k-points) to 22 s (147 k-points, bands at 70 k-points) on 4 vCPUs (AMD EPYC), summing to 42 s.", "Our DFT code, HSE06 single point (8 atoms, 75 k-points): 27 s on 16 vCPUs (AMD EPYC).", "Our DFT code, r²SCAN DFPT Γ-point phonons, permittivity and Born charges with their ground state (8 atoms, 200 k-points, further k-points of its own for the field's response): 44 s on 16 vCPUs (AMD EPYC).", "pydefect, finite-size charge corrections, 8 runs: 2 to 3 s each on 4 vCPUs, summing to 18 s.", "Its runs, timed or not, include those on the perfect crystal, and the semilocal search for the defect's structures."]}}